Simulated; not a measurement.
{"material": "amorphous W₇₉B₂₁", "nominal_atomic_percent": {"B": 21.0, "W": 79.0}, "how_its_cells_were_made": "The learned potential PET-MAD-S 1.6 cooled 6 melts of about 100 atoms (starting temperature 4500 K) at 120 K/ps, with its pressure corrected to DFT's, to 45% of their starting temperature, and then to 300 K in a few ps. VASP, in r²SCAN at one k-point, without spin, then relaxed each glass's atoms and volume at 0 K. So fast a quench leaves more disorder than a real glass has, and the composition may really crystallise or unmix.", "cell": "Number 4 of 6. One cell's values scatter about the glass's.", "atoms_in_the_cell": {"B": 20, "W": 77}, "structure": {"method": "A learned potential's quench, relaxed in r²SCAN by VASP.", "cubic_cell_side_angstrom": 11.137, "positions_angstrom": {"B": [[3.91, 2.45, 2.09], [1.96, 0.89, 6.78], [2.45, 7.64, 5.16], [1.33, 6.5, 8.19], [11.04, 0.99, 0.81], [10.32, 10.36, 9.49], [8.01, 3.56, 0.93], [10.83, 9.89, 5.71], [7.05, 10.23, 1.05], [7.58, 8.75, 1.82], [2.95, 3.48, 6.36], [9.6, 8.3, 5.32], [9.6, 8.76, 9.88], [3.31, 9.24, 7.92], [10.26, 10.24, 3.95], [1.02, 2.29, 10.99], [10.48, 2.3, 4.6], [2.31, 3.65, 10.19], [5.27, 2.15, 9.96], [6.79, 4.33, 2.34]], "W": [[3.45, 8.78, 10.19], [7.35, 4.7, 7.81], [9.78, 10.13, 0.62], [7.86, 10.15, 9.84], [2.08, 9.8, 6.2], [5.53, 9.24, 2.88], [3.41, 10.33, 1.18], [3.28, 7.24, 7.27], [1.23, 11.04, 10.54], [8.76, 6.65, 6.67], [9.72, 9.1, 7.66], [7.36, 8.04, 4.5], [3.92, 1.5, 6.02], [8.42, 0.51, 7.78], [5.9, 2.76, 0.93], [8.11, 10.56, 3.09], [4.76, 4.71, 5.97], [10.31, 6.15, 4.4], [5.86, 0.5, 8.01], [7.73, 7.37, 9.05], [0.58, 8.5, 4.05], [10.58, 6.83, 9.38], [4.59, 4.85, 2.51], [4.5, 6.88, 4.4], [9.53, 8.28, 2.77], [3.33, 1.72, 10.96], [2.99, 8.87, 3.35], [5.69, 0.61, 2.19], [7.36, 2.54, 9.59], [3.98, 7.1, 1.25], [0.26, 4.24, 9.96], [2.82, 3.32, 4.03], [0.83, 2.82, 6.18], [0.96, 0.56, 4.69], [0.37, 7.56, 6.5], [8.1, 1.15, 0.77], [6.07, 8.33, 0.08], [8.81, 7.41, 0.37], [6.38, 0.32, 4.98], [6.04, 6.99, 6.74], [2.16, 6.34, 10.26], [2.59, 4.67, 8.16], [0.11, 0.19, 7.61], [9.19, 3.93, 5.43], [1.17, 8.89, 8.83], [6.65, 5.42, 0.14], [10.07, 1.47, 9.99], [4.7, 9.49, 5.9], [7.35, 9.39, 6.71], [10.83, 5.02, 7.32], [3.28, 0.13, 8.49], [1.93, 5.43, 5.58], [3.52, 0.37, 3.66], [1.26, 8.21, 0.76], [1.73, 1.68, 1.96], [11.1, 5.97, 1.13], [5.46, 2.74, 3.88], [9.29, 0.69, 5.39], [6.67, 6.73, 2.38], [2.0, 6.23, 3.09], [10.16, 1.1, 2.79], [8.9, 5.17, 2.39], [0.26, 3.82, 3.42], [9.64, 2.76, 7.79], [6.95, 2.57, 6.32], [2.12, 4.22, 1.17], [1.56, 2.17, 8.71], [8.92, 4.76, 10.18], [5.54, 0.02, 10.67], [10.32, 3.16, 1.08], [8.03, 2.53, 3.26], [5.44, 9.05, 8.56], [4.73, 3.07, 8.04], [0.79, 10.35, 2.18], [4.33, 4.29, 10.55], [7.0, 5.12, 4.59], [4.98, 6.39, 9.22]]}}, "density": {"method": "The volume that VASP's r²SCAN gave after the learned potential's quench.", "known_error": "Against 31 measured amorphous metals it was 3% high on average, and its root-mean-square error in a change was 9%.", "g_per_cm3": 17.3}, "resistivity": {"method": "Calculated by the Kubo–Greenwood formula, in r²SCAN without spin, by our plane-wave PAW DFT code, at 500 eV on a shifted 3×3×3 mesh. The formula's delta function is broadened to a half-width of 0.1 eV at 1/e of its height. The conductivity is averaged over the axes. The structure is VASP's relaxed one, with no thermal motion, so the temperature enters only by the Fermi function. Spin–orbit coupling, localisation beyond the cell, and a real sample's impurities, voids and surfaces are left out.", "known_error": "It narrowly missed our bar on 93 measured amorphous metals with under 40% of Mn, Fe and Co. It was about 10% low on average, and the root-mean-square error of the logarithm was 26% (32% among films), against 53% for one constant. By a split made afterwards, the 71 that are based on transition metals give 21% against 28%, with 83% of clearly different pairs in the right order, where our bar is 85%. All ten that measure over 300 µΩ cm came out at 0.4 to 0.7 of that. Only one of the 93 held nitrogen, and none was a boride or phosphide of an early transition metal.", "at_300_k_microohm_cm": 150.0, "at_other_broadenings_microohm_cm": {"0.05 eV": 164.0, "0.2 eV": 149.0, "0.4 eV": 144.0}, "notes_on_the_results": {"cautions": ["Among the checked alloys that were calculated at 100 to 200 µΩ cm, one constant did as well as this method (22%), so a small difference from another such alloy may not be real."]}}, "density_of_states": {"method": "Our sums over the same levels, in r²SCAN without spin, by our plane-wave PAW DFT code, each broadened by exp(−x²/s²) with s = 0.15 eV, and counting both spins.", "known_error": "It wasn't checked against measurements. A measured Sommerfeld coefficient is larger than the bare one, by the electrons' coupling to vibrations and spins.", "at_the_fermi_level_per_ev_and_atom": 0.52}, "run_times": ["r²SCAN ground state and Kubo–Greenwood sums in our DFT code (97 atoms): 194 s on 16 vCPUs (AMD EPYC)."]}